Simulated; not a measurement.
{"formula": "V2SiO5", "space_group": "Fddd", "property": "a calculation that gave no result", "of": {"calculation": "a slab", "settings": {"faces": 3, "most_electrons": 3000, "hybrid_electrons": 1650, "states": true, "thickness": 12, "hybrid": true}, "face": "(1 1 3)", "cut": "2 of 2"}, "method": {"name": "a slab, for the crystal as relaxed in r²SCAN+U (U = 1 eV on V)", "program": "dft"}, "notes": ["The remaining notes are on the crystal's structure and ground state.", "In our tests on oxides, the gap in r²SCAN with a U missed measured ones by 0.5 eV on average, and was about as often too wide as too narrow.", "r²SCAN+U can choose the wrong magnetic order, or give one to a crystal that really has none.", "With a U, an order of the d orbitals can distort a crystal far more than it really does."], "structure": {"origin_choice": 2, "cell": {"a": 7.503, "b": 7.689, "c": 12.447}, "sites": [["V", "16c", 0, 0, 0], ["Si", "8b", 0.125, 0.125, 0.625], ["O", "8a", 0.125, 0.125, 0.125], ["O", "32h", 0.003, 0.0004, 0.3042]], "relaxed_in": "r²SCAN+U (U = 1 eV on V)", "starting_structure": "a calculated one from the Alexandria database"}, "ground_state": {"method": "r²SCAN+U", "program": "dft", "energy_above_hull_meV_per_atom": 0, "magnetic_order": "antiferromagnetic"}, "notes_on_the_results": {"notes": ["The slab of (1 1 3) gave no values. A run needed more time or memory than it was given.", "The remaining notes are on the crystal's structure and ground state.", "The crystal's relaxation began in space group I4_1/amd with 16 atoms in the primitive cell, and didn't keep that symmetry."]}, "run_times": {"this_calculation": ["The learned potential PET-OMat, first guess at the structure, which DFT may not use (16 atoms): 9 s on 4 vCPUs (AMD EPYC).", "The learned potential PET-OMat, screening and relaxations of candidate slabs, 3 runs (at most 96 atoms): from 78 s (1 face) to 6.9 min (12 faces) on 16 vCPUs (Intel Xeon), summing to 9.7 min.", "r²SCAN+U relaxation in a fixed cell, 7 runs (spin-polarised): from 24 s (16 atoms, 72 k-points, 5 steps) to 5.5 min (96 atoms, 9 k-points, cell with vacuum, 7 steps) on 16 vCPUs (AMD EPYC), summing to 16 min.", "r²SCAN+U single point, 2 runs (16 atoms, spin-polarised): 13 s (4×4×4 k-mesh) and 17 s (72 k-points) on 4 vCPUs (AMD EPYC).", "r²SCAN+U single point, 7 runs (spin-polarised): from 8 s (16 atoms, 6×6×6 k-mesh) to 1.9 min (96 atoms, 9 k-points, cell with vacuum) on 16 vCPUs (AMD EPYC), summing to 7.0 min.", "r²SCAN+U single point with band energies, 2 runs (spin-polarised, cell with vacuum): 2.4 min (48 atoms, 36 k-points, bands at 38 k-points) and 3.9 min (96 atoms, 9 k-points, bands at 20 k-points) on 16 vCPUs (AMD EPYC).", "r²SCAN+U single point with band energies (16 atoms, 45 k-points, bands at 1 k-point, spin-polarised): 9 s on 4 vCPUs (AMD EPYC).", "HSE06 single point with band energies (16 atoms, 45 k-points, bands at 1 k-point, spin-polarised): 38 s on 16 vCPUs (AMD EPYC).", "HSE06 single point, 2 runs (spin-polarised, cell with vacuum): 23 min (32 atoms, 9 k-points) and 98 min (64 atoms, 4 k-points) on 16 vCPUs.", "r²SCAN+U single point, with its SCF unconverged, 2 runs (96 atoms, 8 k-points, spin-polarised, cell with vacuum): 33 to 45 min each on 16 vCPUs.", "r²SCAN+U single point, unfinished, 2 runs (96 atoms, 8 k-points, spin-polarised, cell with vacuum): 5.0 h each on 32 vCPUs (AMD EPYC).", "Together these used 384 vCPU-hours."]}}